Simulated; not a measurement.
{"step": "CH2OH* → HCHO* + H*", "face": "θ-CuAl₂(101)", "about": "Part of a network of reactions for the thermal atomic layer deposition of CuAl2 on itself. The slab was cut from the crystal at rev-vdW-DF2's lattice (a = 6.044, c = 4.870 Å), and is 6.3 Å thick, with its lowest 42% of atoms held and Al and Cu outermost. In rev-vdW-DF2 its surface energy is 20% above that of the lowest face that was tried, (001), at chemical potentials midway between those of the film's equilibria with its two neighbouring solids. In rev-vdW-DF2's tests of this slab with Cl, CO and an adatom, a finer k-mesh than the energies' moved an energy of adsorption by up to 0.03 eV (2.5%), a wider cell (where the site was the same) by 0.01 eV (1.1%), and more held layers by 0.11 eV (10.4%), where the percentages are of those energies' mean size. By rev-vdW-DF2's static energies this ending would take up more Al even at the film's Al-poor limit, so a lone fragment here binds to a face that would probably be partly covered. The film is taken to be this form of the crystal, though it may grow in another, or be amorphous.", "method": "Plane-wave PAW DFT in our DFT code. rev-vdW-DF2 made the structures and vibrations, from starts that learned potentials proposed, and r²SCAN+rVV10, optB88-vdW and RPBE are single points on those structures. optB88-vdW is close kin to rev-vdW-DF2, so their agreement shows little, and RPBE has no dispersion, so it binds large fragments too weakly. A star marks what is adsorbed. Each fragment is alone in its cell on a clean face, where a film that grows is crowded and rough. Energies are electronic, with no zero-point energy unless they say so. The slab is Al48Cu24, with its lowest 30 atoms held, in a cell of 1.41 nm² by 22.5 Å, with a dipole correction. Its k-mesh is 2×2 shifted for structures and 3×3 shifted for energies, which are extrapolated from a Gaussian smearing of 0.2 eV. Each energy had a search for lower electronic states. rev-vdW-DF2's also tested for a magnet, and the other methods have spin only where it found one. Wavenumbers are with the slab held still, so by the reduced mass the stretch of a bond to one of its atoms is too low, by up to about half where that atom is much the lighter. Reactants and products are each at their lowest found, and apart, from runs that aren't among those timed here. Atoms count as bonded within 1.22 times the sum of their covalent radii plus 0.1 Å, and hollows of different stacking aren't told apart.", "search": "The learned potential PET-MAD began 18 scans and 40 guesses with the bonds half made, and refined the lowest, which it also tried at 24 other places. Another learned potential climbed from 32 copies of the lowest tops. DFT tried 2 of the lowest paths, and a lower one may exist. Moves between sites and conformers are taken to be faster than the step. One calculator jumped between all these structures, which is the likely cause of any warning on its trajectory's energy.", "known_errors": ["Against 15 barriers of small molecules on Ru, Rh, Ir and NiAl, derived from measurements (three are those of functionals that match molecular beams, one of them RPBE), the mean absolute error was 0.41 eV (46% of the mean size) in rev-vdW-DF2, 0.50 (55%) in r²SCAN+rVV10, 0.35 (39%) in optB88-vdW and 0.16 (18%) in RPBE. On average rev-vdW-DF2 put the 7 from the gas 0.56 eV (77%) too low, the 5 splittings on the surface 0.29 eV (31%) too low and the 3 recombinations 0.28 eV (22%) too high. In rev-vdW-DF2, 29 differences between them of over 0.2 eV (0.87 on average) were 58% off, and 86% had the right sign. So rev-vdW-DF2 missed our pass mark (0.2 eV and 25%, with differences under 50% off and 85% right in sign). RPBE met it. Trends between faces are barely tested. No measured case had a halogen, a precursor or a large ligand, or was on Mo or a silicide.", "A random 162 steps were searched again on PET-MAD alone, about three times as hard and from another seed. In rev-vdW-DF2 its top was over 0.1 eV lower (about 14% of a typical barrier) in 24, and that much higher in 11. Only 10 of the lower ones were converged saddles that lead to the products, and those were at most 0.5 eV lower.", "As a test of the program alone, VASP made r²SCAN+rVV10 single points on the same structures for 1099 steps of smaller fragments without spin. Its barriers differed from our DFT code's by a mean 0.004 eV (0.6% of their mean size), and by at most 0.03."], "outcome": "The top is a saddle that was converged on DFT's forces, with a negative curvature along its mode. DFT relaxations from its two sides gave the structures before and after it. Those could stop at 0.05 eV/Å, so either may be a shelf and no true minimum.", "top_above_the_reactants_eV": {"rev-vdW-DF2": 0.61, "r²SCAN+rVV10": 0.67, "optB88-vdW": 0.61, "RPBE": 0.7, "range": "0.09 eV, 14% of their mean size (0.06 eV without RPBE)"}, "reaction_energy_eV": {"rev-vdW-DF2": -0.52, "r²SCAN+rVV10": -0.61, "optB88-vdW": -0.58, "RPBE": -0.43, "range": "0.18 eV, 34% of their mean size (0.09 eV without RPBE)", "signs": "agree"}, "rates": {"about": "By transition-state theory, at kT/h over the highest in free energy of the top and the two sides, with no tunnelling, diffusion or count of equivalent paths. Where two fragments meet, a constant is per site, and is to be multiplied by both coverages. The adsorbate's atoms vibrate harmonically on a rigid slab, with imaginary modes and those under 50 cm⁻¹ raised to that, which understates the entropy of what is loosely bound.", "°C": [200, 300, 400], "forward": {"rev-vdW-DF2_zero_point_change_to_the_top_eV": -0.19, "rev-vdW-DF2_prefactor_over_the_top_at_300_°C_per_s": "3.1e+12", "log10_rate_constant_per_s": {"rev-vdW-DF2": [8.0, 8.8, 9.4], "r²SCAN+rVV10": [7.4, 8.3, 8.9], "optB88-vdW": [8.0, 8.8, 9.4], "RPBE": [7.0, 8.0, 8.7], "range": [1.0, 0.8, 0.7], "range_without_RPBE": [0.6, 0.5, 0.5]}}, "backward": {"rev-vdW-DF2_zero_point_change_to_the_top_eV": -0.07, "rev-vdW-DF2_prefactor_over_the_top_at_300_°C_per_s": "1.3e+13", "log10_rate_constant_per_s": {"rev-vdW-DF2": [1.7, 3.7, 5.2], "r²SCAN+rVV10": [0.1, 2.4, 4.1], "optB88-vdW": [1.0, 3.2, 4.7], "RPBE": [1.7, 3.7, 5.2], "range": [1.6, 1.3, 1.1], "range_without_RPBE": [1.6, 1.3, 1.1]}}}, "in_rev-vdW-DF2": {"apart": {"CH2OH*": "C to 1 Al; O to 1 Al", "HCHO*": "C to 1 Al; O to 1 Al and 1 Cu", "H*": "H to 1 Al and 1 Cu"}, "along_the_path": {"before": {"eV_against_the_top_on_the_structures_mesh": -0.55, "parting_O4–H5_Å": 0.99, "bonded": "C to 1 Al; O to 1 Al"}, "top": {"eV_against_the_top_on_the_structures_mesh": 0.0, "parting_O4–H5_Å": 1.4, "bonded": "C to 1 Al; O to 1 Al; H to 1 Cu"}, "after": {"eV_against_the_top_on_the_structures_mesh": -0.62, "parting_O4–H5_Å": 2.47, "bonded": "C to 1 Al; O to 1 Al and 1 Cu; H to 1 Al and 1 Cu"}}, "at_the_top": {"bonds_to_the_slab_Å": {"C1–Al(s)": [2.05], "O4–Al(s)": [1.86], "H5–Cu(s)": [1.81]}, "own_bonds_Å": {"C1–H2": 1.1, "C1–H3": 1.1, "C1–O4": 1.47}, "bader_charge_e": -1.46, "bader_charges_e": {"C1": -0.22, "H2": 0.02, "H3": 0.03, "O4": -1.19, "H5": -0.1}, "work_function_eV": {"clean": 4.6, "with_it": 4.51}, "d_band_centre_of_the_bonded_atoms_when_clean_eV": -3.3, "largest_move_of_a_slab_atom_Å": 0.38, "wavenumbers_cm-1": "1241i 111 227 237 402 467 566 835 892 912 1155 1179 1387 2919 2972", "structure_Å": "C1 0.00 0.00 1.57; H2 -0.51 -0.68 2.27; H3 0.27 0.91 2.12; O4 1.25 -0.64 1.16; H5 1.10 -1.99 0.83; Al(s) -1.19 0.51 -0.02; Al(s) 2.00 -0.18 -0.47; Cu(s) -0.10 -2.15 -0.51"}}, "run_times": ["a search for a fragment's poses with the learned potential PET-MAD (77 atoms): 197 s on 16 vCPUs (AMD EPYC).", "a search for a step's saddles with the learned potential PET-MAD (77 atoms): 441 s on 16 vCPUs (AMD EPYC).", "rev-vdW-DF2 search for a saddle and its ends in our DFT code, with the learned potential PET-MAD choosing the steps (77 atoms): 498 s on 16 vCPUs (AMD EPYC).", "rev-vdW-DF2 relaxation of a slab in our DFT code (72 atoms): 53 s on 16 vCPUs (Intel Xeon).", "rev-vdW-DF2 single point on a slab in our DFT code, with a search for lower electronic states, 3 runs (72 to 77 atoms): 18 to 327 s each on 16 vCPUs (AMD EPYC, Intel Xeon).", "r²SCAN+rVV10 single point on a slab in our DFT code, with a search for lower electronic states, 2 runs (72 to 77 atoms): 99 to 152 s each on 16 vCPUs (AMD EPYC, Intel Xeon).", "optB88-vdW single point on a slab in our DFT code, with a search for lower electronic states, 2 runs (72 to 77 atoms): 28 to 102 s each on 16 vCPUs (AMD EPYC, Intel Xeon).", "RPBE single point on a slab in our DFT code, with a search for lower electronic states, 2 runs (72 to 77 atoms): 21 to 29 s each on 16 vCPUs (AMD EPYC).", "searches for saddles and their ends with a learned potential, and not DFT (77 atoms): 21 s on one shared H100.", "rev-vdW-DF2 force constants of an adsorbate by finite differences in our DFT code (77 atoms): 696 s on 16 vCPUs (Intel Xeon)."]}